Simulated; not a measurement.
{"formula": "Sr3CrNb2O9", "space_group": "P-3m1", "property": "magnetic moments under pressure", "method": {"name": "r²SCAN+U (U = 1 eV on Cr), from cells of slightly less and more volume with the shape and atoms relaxed, at 0 K", "program": "dft", "known_error": "In our tests of r²SCAN on three strongly magnetic metals, the net moment's fall with pressure was within 12% of the measured one in two of them, but three times too small in YFe₂, and in 29 crystals whose d ln m/d ln V was 1 or more, another meta-GGA found no magnetic order in half, and typically differed by a factor of two in the rest."}, "notes": ["The remaining notes are on the crystal's structure and ground state.", "r²SCAN+U can choose the wrong magnetic order, or give one to a crystal that really has none."], "caution": "The crystal's structure or ground state is in some doubt; see the notes after the results.", "structure": {"cell": {"a": 5.621, "c": 6.894}, "sites": [["Sr", "1a", 0, 0, 0], ["Sr", "2d", "1/3", "2/3", 0.3392], ["Cr", "1b", 0, 0, 0.5], ["Nb", "2d", "1/3", "2/3", 0.8244], ["O", "3e", 0.5, 0, 0], ["O", "6i", 0.1654, 0.8346, 0.6653]], "relaxed_in": "r²SCAN+U (U = 1 eV on Cr)", "starting_structure": "a calculated one from the Alexandria database"}, "values": {"log_moment_slope_with_log_volume": 0.53, "hydrostatic_bulk_modulus_GPa": 181}, "ground_state": {"method": "r²SCAN+U", "program": "dft", "energy_above_hull_meV_per_atom": 14, "magnetic_order": "ferromagnetic"}, "notes_on_the_results": {"notes": ["With 2% less and more volume (steps of 0.02 in ln V), and the shape and atoms relaxed, in the same magnetic order, the pressure changes by +3.78 and −3.45 GPa, which is a bulk modulus of 181 GPa. Each 1% of volume changes a by 0.34% and c by 0.33%.", "The integral of the spin density's size, which is 0.25 μB per atom, changes by −1.07% when squeezed and by +1.03% when stretched, so d ln m/d ln V is 0.53. The net moment doesn't change.", "The remaining notes are on the crystal's structure and ground state.", "The lowest calculated mixture of competing phases rests on the fitted energy of Cr, with which that metal's compounds are usually off by 0.1 eV for each of its atoms, and seldom by over 0.3. Alloys and other metal-rich compounds of Cr are left out in r²SCAN+U, and one of them might lower the mixture.", "The Cr ions lie on a symmetry axis and, by a rough count from the net moment, may have their d level partly filled. Uniform strains that split it led to no clearly lower state, but no run started from a Jahn–Teller distortion that alternates from ion to ion. So r²SCAN+U could have missed a gap that needs such a distortion, or an order of the orbitals or charges.", "The ground state's Fermi level lies about 0.8 eV above a gap of about 1.5 eV, with 1 electron between them for every 15 atoms.", "The crystal comes out as a metal with its U, which suits insulators: a U favours moments, and an order of charges or orbitals that would open a gap can be missed."]}, "run_times": {"this_property": ["r²SCAN+U relaxation in a fixed cell, 5 runs (15 atoms, 525 k-points, spin-polarised): from 15 s (1 step) to 41 s (5 steps) on 16 vCPUs (AMD EPYC), summing to 2.3 min."]}}